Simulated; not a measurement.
{"formula": "IrPd2Al3", "space_group": "P4/mmm", "property": "orbital make-up of the electronic states", "method": {"name": "r²SCAN, with Löwdin's projections of the states", "program": "our DFT code", "known_error": "In our tests on 61 crystals, our DFT code and VASP agreed within 0.05 eV on a centre and 1 point on a share nine times in ten, but another choice of orbitals often changes a share by 10 to 60% of itself, and typically moves a centre by 0.1 eV, or by 0.3 for an early metal's d and 0.7 for a metal's p."}, "notes": ["Our DFT code projects the states on free atoms' orbitals, made orthogonal by Löwdin's method, and our own script averages over energy, so counts and shares are approximate.", "A shell's centre is the mean energy of the middle 80% of its filled states, over all its element's atoms, and its marks are the means around their 10% and 90% points. Its count includes its share of the bonds, so a formally empty shell has one too.", "Energies are from the Fermi level, and states are counted down to −12 eV, or −17 for Al 3p. A shell may have gaps between its marks, so its centre is a mean and needn't be a level. Weight in a distant band can pull a mark far out, and the centre too.", "Densities of states are of both spins, and are converged to about 5%, except beside narrow peaks and in dips. Those at the Fermi level are averaged over about 0.1 eV, so beside a steep edge they take in its tail.", "The rest of the states lies in shells that aren't named, such as most elements' outer s, or in no orbital, as between the atoms. Most metals' empty p shells aren't projected on, so their neighbours' counts and shares take in part of that weight.", "These states are calculated without spin–orbit coupling, which would split Ir 5d."], "structure": {"cell": {"a": 2.968, "c": 9.493}, "sites": [["Ir", "1a", 0, 0, 0], ["Pd", "2g", 0, 0, 0.3296], ["Al", "1d", 0.5, 0.5, 0.5], ["Al", "2h", 0.5, 0.5, 0.1618]], "relaxed_in": "r²SCAN", "starting_structure": "a calculated one from the Alexandria database"}, "values": {"filled_shells": {"Ir 5d": {"electrons_per_atom": 8.2, "centre_eV": -3.85, "lower_mark_eV": -6.6, "upper_mark_eV": -1.9}, "Pd 4d": {"electrons_per_atom": 9.4, "centre_eV": -4.2, "lower_mark_eV": -6.2, "upper_mark_eV": -2.3}, "Al 3p": {"electrons_per_atom": 2.2, "centre_eV": -4.77, "lower_mark_eV": -8.5, "upper_mark_eV": -1.0}}, "states_at_the_fermi_level_per_eV_per_atom": 0.24, "mean_states_per_eV_per_atom_in_ranges_from_the_fermi_level": {"−1.5 to 0 eV": 0.3, "−0.3 to 0 eV": 0.26, "0 to 0.3 eV": 0.24, "0 to 1.5 eV": 0.29}, "shares_at_the_fermi_level_percent": {"Al 3p": 42, "Pd 4d": 25, "Ir 5d": 15, "the rest": 18}, "states_at_the_fermi_level_per_eV_per_atom_of_its_element": {"Ir 5d": 0.22, "Pd 4d": 0.18, "Al 3p": 0.2}}, "ground_state": {"method": "r²SCAN", "program": "our DFT code", "energy_above_hull_meV_per_atom": 29, "magnetic_order": "none"}, "notes_on_the_results": {"notes": ["Within 1.5 eV of the Fermi level the density of states, per eV and atom and averaged over about 0.1 eV, is highest (0.41) at +0.70 eV. Within 1.5 eV of the Fermi level it is lowest (0.19) at −1.45 eV."]}, "run_times": {"this_property": ["Our DFT code, r²SCAN single point with density of states (6 atoms, 576 k-points, 3,388-point k-mesh for the density of states): 21 s on 4 vCPUs (AMD EPYC)."]}}